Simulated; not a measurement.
{"formula": "Zn2SeS", "space_group": "P-4m2", "property": "self-trapping of a carrier as a small polaron", "of": {"carrier": "electron"}, "method": {"name": "r²SCAN supercell at one k-point, searched from several distortions in PBEsol, with the carrier's self-interaction avoided by taking its energy from an orbital of the distorted, neutral cell and its forces from a run with a twentieth of it", "program": "VASP 6.6.1, with our DFT code for the permittivities", "known_error": "In 34 cases in oxides and halides, of which only three were free holes, it agreed with measurement on whether a carrier traps itself."}, "notes": ["A starting distortion around a single atom was calculated for Zn, and for no other element.", "The remaining notes are on the crystal's structure and ground state.", "The gap in r²SCAN is typically 20 to 30% too narrow, by our tests."], "structure": {"cell": {"a": 3.909, "c": 5.527}, "sites": [["Zn", "2g", 0, 0.5, 0.2629], ["Se", "1a", 0, 0, 0], ["S", "1c", 0.5, 0.5, 0.5]], "relaxed_in": "r²SCAN", "starting_structure": "a calculated one from the Materials Project"}, "values": {"trapping_energy_eV": 0.0}, "ground_state": {"method": "r²SCAN", "program": "our DFT code", "energy_above_hull_meV_per_atom": 10, "magnetic_order": "none"}, "notes_on_the_results": {"notes": ["The supercell has 48 atoms, and its images lie 10.3 Å apart. In that cell, at one mean-value k-point, away from Γ, VASP relaxed two starting distortions with PBEsol, in which none bound the electron, and then the likeliest of them with r²SCAN. In r²SCAN, at that k-point, the undistorted cell's lowest empty orbital is 49% on Zn, 32% on S and 19% on Se, counting only what lies within spheres about the atoms, which would miss much of it if it is s-like.", "No self-trapped electron was found. From the likeliest starting structure it spread too far to count as localised in both functionals, even when the forces that it exerts on the atoms were artificially increased. So the trapping energy is given as 0. A large polaron, wider than the cell, isn't ruled out."]}, "run_times": {"this_property": ["Our DFT code, r²SCAN single point (4 atoms, 96 k-points): 10 s on 4 vCPUs (AMD EPYC 7R43).", "Our DFT code, r²SCAN DFPT Γ-point phonons, permittivity and Born charges with their ground state (4 atoms, 245 k-points, further k-points of its own for the field's response): 20 s on 4 vCPUs (AMD EPYC 9R45).", "pydefect, finite-size charge corrections: 3 s on 4 vCPUs (Intel Xeon)."]}}